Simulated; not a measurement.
{"material": "amorphous SiO₂/largely crystalline HfO₂ with an oxide layer of 75% Al and 25% Y", "family": "dipole layers between amorphous silica and largely crystalline hafnia", "design": {"dopant": "Al", "codopant": "Y", "share": 25}, "added_cations_1e14_per_cm2": {"Al": 5.44, "Y": 1.81}, "method": "Learned potentials made this structure. NEP89 quenched the two films, and PET-MAD relaxed them, and then, with every mass set to 25 u, melted the middle of the stack at 5000 K, held it at 3200 K for 4.5 ps, cooled it to 1400 K in 9 ps and then to 100 K, and relaxed it. r²SCAN at 500 eV (PAW, Γ point, dipole correction) then relaxed it for up to 12 steps, towards 0.12 eV/Å. Atoms tagged 0 stayed where the potentials put them, and those tagged 2 moved as one body. The undoped stacks' and crystalline oxides' values were calculated beforehand in the DFT code, with the same PAW files. A threshold shift is the vacuum step of a blank, which is the same stack with a layer of HfO₂, less this stack's.", "check_against_measurements": "This method missed its check: for six elements, differences between mean shifts were 0.32 V off, where 0.25 was allowed and predicting no change gives 0.44. That supports a large change's direction, and not its size. The other quantities are unchecked. Measured with Al alone, in other stacks: +40 mV for each 10¹⁴/cm² (Suarez-Segovia et al., IEEE Electron Device Letters), and +0.12 V for 0.56 nm of its oxide (Zheng et al., IEEE Transactions on Electron Devices, 2022). Measured with Y alone, in other stacks: −0.14 V for 0.1 nm of its oxide, and −0.22 V for 0.7 nm (Zheng et al., IEEE Transactions on Electron Devices, 2022).", "limits": "There is no silicon channel, gate metal or fixed charge, and the layer was put at the interface by hand. The potentials have no explicit long-range electrostatics. PET-MAD's energies favour large dipoles more than r²SCAN's do, so it probably exaggerates differences between layers. The slab's free faces can set its gap. The melt's height is fixed by an assumed volume for each oxide, which the added thickness mostly repeats.", "note": "This is one small glass. Its step scatters from glass to glass by 0.6 to 1.2 V, depending on the layer, so only the mean of many is a prediction. A state's shares are as the DFT code divides it among the atoms, and another division would give other shares.", "zero_of_the_shifts": "The blank only adds HfO₂ to HfO₂, which should shift nothing, yet its vacuum step lies 0.26 ± 0.05 V from that of the stack with no layer, for an unknown cause. So the zero of these shifts is unsure by about that much, and those from the blank were mostly more negative than the measured ones. This layer's mean shift is negative from the blank and positive from the stack with no layer, so the calculation doesn't show which way it moves a threshold.", "threshold_shift_of_all_cells_V": {"mean": -0.074, "standard_error": 0.081, "cells": 128, "mean_from_the_stack_with_no_layer": 0.19}, "r2SCAN": {"vacuum_step_hafnia_less_silica_eV": -0.107, "slab_gap_eV": 4.004, "highest_filled_state_shares": {"Si": 0.0, "O": 0.94, "Hf": 0.03, "Al": 0.03, "Y": 0.0}, "lowest_empty_state_shares": {"Si": 0.26, "O": 0.66, "Hf": 0.01, "Al": 0.05, "Y": 0.02}, "threshold_shift_V": -1.367, "largest_force_left_eV_per_angstrom": 0.023, "dopants": {"Al": {"effective_coordination_number": 3.81, "oxygen_bond_angstrom": 1.775, "share_of_its_oxygens_on_Si": 0.21, "share_of_its_oxygens_on_Hf": 0.63}, "Y": {"effective_coordination_number": 4.56, "oxygen_bond_angstrom": 2.233, "share_of_its_oxygens_on_Si": 0.3, "share_of_its_oxygens_on_Hf": 0.4}}, "Si_O_Si_bridges": 46, "oxygens_on_one_Si": 4, "O_O_bonds": 0}, "structure_from_the_learned_potentials": {"cell_angstrom": [10.5, 10.5, 29.0], "elements": "Si Si O O O O O Si O O Si O O O Si O O O Si O O Si Si O O O O Si O O O O Si O Si O Si O Si O O O O O Si O Si Si Si O O Si Si O O O O O O Si O O O O O Si O Si Si O Si O O O O Hf O Hf Hf Hf O O O O O O Hf Hf Hf O O O Hf Hf Hf O O O O O Hf O O O O Hf Hf O O Hf O Hf O O O Hf Hf O O O Hf Hf O O Hf O Hf Hf O Hf O Hf O O O O O O O O O O O O O Al O O Al Y O Al O O Al O O Al O Al O O O Y", "tags": "00011101010000001100100100011011000111101101111110000000010110110001011022212212211211211212211211212222111122221212121212111122212211111111222211111111111111111111", "positions_angstrom": [[7.484, 8.54, 6.416], [7.099, 0.85, 6.404], [1.597, 6.34, 6.074], [2.761, 2.015, 12.931], [5.418, 4.431, 12.318], [8.025, 0.149, 11.781], [4.735, 9.194, 9.082], [0.028, 7.691, 12.891], [6.748, 2.186, 5.538], [5.403, 0.944, 12.241], [2.865, 2.581, 6.541], [6.34, 3.605, 7.649], [8.898, 7.745, 6.463], [1.711, 3.65, 6.104], [1.023, 4.974, 6.715], [5.766, 0.5, 7.304], [3.842, 6.499, 11.519], [8.05, 4.658, 12.125], [5.43, 6.338, 6.179], [4.28, 2.982, 5.901], [7.065, 2.543, 11.115], [6.027, 9.98, 8.555], [9.657, 0.68, 8.235], [10.431, 3.395, 11.967], [5.428, 6.012, 7.794], [2.886, 7.628, 8.03], [1.308, 4.886, 8.317], [3.944, 4.883, 11.746], [1.516, 6.337, 10.502], [9.919, 5.189, 6.523], [6.509, 0.365, 9.795], [9.217, 2.394, 16.258], [6.574, 5.019, 8.431], [10.076, 2.051, 9.029], [5.82, 3.424, 6.108], [1.61, 2.862, 10.337], [6.698, 0.966, 11.271], [2.816, 4.581, 12.887], [2.462, 7.354, 11.348], [6.456, 7.503, 5.75], [3.598, 1.3, 10.504], [9.84, 4.99, 10.133], [7.07, 8.876, 7.964], [1.655, 7.7, 12.705], [6.723, 4.09, 11.404], [6.502, 4.87, 10.011], [9.582, 4.873, 11.732], [3.733, 0.896, 12.123], [9.431, 10.148, 11.106], [3.097, 2.569, 8.14], [2.08, 8.963, 5.944], [1.762, 10.338, 6.775], [2.645, 7.499, 6.426], [8.332, 1.097, 7.424], [2.472, 10.2, 8.218], [7.482, 9.965, 5.604], [10.321, 6.966, 8.474], [0.002, 0.883, 11.377], [4.007, 6.961, 5.736], [0.535, 5.825, 9.377], [2.615, 8.679, 10.442], [2.395, 1.121, 6.02], [9.398, 10.096, 9.455], [3.812, 3.998, 10.364], [0.201, 0.15, 7.104], [9.241, 6.435, 7.353], [7.943, 5.784, 8.044], [0.166, 2.259, 10.558], [3.154, 8.936, 8.952], [9.9, 8.752, 11.774], [3.102, 2.66, 9.755], [5.884, 4.93, 5.452], [5.658, 4.142, 21.532], [5.661, 7.642, 21.525], [8.186, 0.648, 21.726], [0.122, 7.694, 19.422], [8.183, 7.647, 21.723], [4.402, 0.642, 23.109], [5.419, 0.708, 19.387], [9.652, 4.144, 23.121], [2.932, 7.639, 21.716], [6.348, 5.172, 17.422], [4.238, 5.904, 19.663], [0.411, 0.655, 21.528], [9.468, 0.489, 17.822], [1.497, 5.688, 19.85], [4.403, 4.14, 23.115], [8.243, 2.145, 18.232], [2.87, 9.426, 18.159], [5.692, 2.394, 23.489], [9.582, 6.002, 19.375], [0.407, 4.142, 21.538], [9.652, 7.645, 23.11], [8.392, 5.88, 17.625], [0.011, 4.078, 19.457], [3.252, 2.388, 23.544], [1.598, 9.468, 19.903], [7.671, 6.842, 15.692], [0.443, 9.397, 23.472], [4.073, 7.49, 17.715], [1.82, 9.393, 22.005], [0.41, 7.641, 21.527], [2.936, 0.645, 21.719], [3.253, 9.39, 23.53], [6.649, 7.827, 17.761], [0.327, 0.585, 19.431], [5.488, 4.343, 19.276], [8.685, 4.041, 18.394], [8.502, 5.9, 23.542], [9.655, 0.646, 23.112], [5.662, 0.652, 21.53], [1.816, 2.392, 22.018], [8.446, 9.709, 15.966], [5.691, 9.393, 23.477], [4.32, 9.334, 19.6], [7.068, 5.895, 22.014], [2.864, 2.319, 18.029], [8.183, 4.145, 21.735], [4.365, 2.528, 19.452], [3.253, 5.895, 23.54], [5.465, 7.621, 19.436], [7.07, 9.397, 22.013], [1.02, 3.735, 17.658], [1.593, 7.711, 18.122], [8.048, 9.395, 18.157], [6.812, 2.497, 19.734], [4.4, 7.64, 23.104], [1.815, 5.889, 22.017], [8.504, 9.396, 23.541], [2.712, 5.926, 18.267], [0.442, 5.897, 23.489], [7.068, 2.396, 22.02], [2.938, 9.12, 16.032], [9.653, 5.252, 16.308], [6.827, 9.354, 19.865], [3.098, 2.305, 15.982], [6.779, 5.924, 19.894], [9.57, 2.198, 19.725], [9.507, 9.359, 19.637], [4.07, 0.612, 17.882], [8.504, 2.395, 23.548], [5.691, 5.894, 23.481], [0.444, 2.392, 23.491], [2.932, 4.141, 21.732], [2.346, 6.07, 16.202], [1.556, 3.314, 13.066], [1.063, 3.681, 14.691], [3.777, 4.254, 17.692], [8.961, 8.033, 15.665], [3.29, 4.367, 15.338], [1.589, 2.379, 19.832], [6.086, 6.661, 16.392], [3.273, 10.107, 12.905], [0.388, 0.51, 14.913], [10.462, 3.74, 16.111], [4.75, 6.548, 15.282], [9.351, 7.82, 17.509], [3.416, 7.459, 15.965], [1.596, 0.572, 17.843], [9.576, 0.624, 15.973], [10.077, 8.008, 14.361], [10.109, 6.132, 12.535], [6.862, 0.616, 17.936], [2.434, 0.431, 14.847]]}, "structure_after_r2SCAN": {"cell_angstrom": [10.5, 10.5, 29.0], "elements": "Si Si O O O O O Si O O Si O O O Si O O O Si O O Si Si O O O O Si O O O O Si O Si O Si O Si O O O O O Si O Si Si Si O O Si Si O O O O O O Si O O O O O Si O Si Si O Si O O O O Hf O Hf Hf Hf O O O O O O Hf Hf Hf O O O Hf Hf Hf O O O O O Hf O O O O Hf Hf O O Hf O Hf O O O Hf Hf O O O Hf Hf O O Hf O Hf Hf O Hf O Hf O O O O O O O O O O O O O Al O O Al Y O Al O O Al O O Al O Al O O O Y", "tags": "00011101010000001100100100011011000111101101111110000000010110110001011022212212211211211212211211212222111122221212121212111122212211111111222211111111111111111111", "positions_angstrom": [[7.484, 8.54, 6.416], [7.099, 0.85, 6.404], [1.597, 6.34, 6.074], [2.935, 1.978, 12.797], [5.455, 4.345, 12.258], [8.145, 0.088, 11.743], [4.735, 9.194, 9.082], [0.175, 7.607, 12.793], [6.748, 2.186, 5.538], [5.542, 0.915, 12.216], [2.865, 2.581, 6.541], [6.34, 3.605, 7.649], [8.898, 7.745, 6.463], [1.711, 3.65, 6.104], [1.023, 4.974, 6.715], [5.766, 0.5, 7.304], [3.965, 6.471, 11.367], [8.095, 4.653, 12.122], [5.43, 6.338, 6.179], [4.28, 2.982, 5.901], [7.195, 2.509, 11.084], [6.027, 9.98, 8.555], [9.657, 0.68, 8.235], [10.428, 3.315, 11.858], [5.428, 6.012, 7.794], [2.886, 7.628, 8.03], [1.308, 4.886, 8.317], [4.03, 4.857, 11.612], [1.576, 6.311, 10.454], [9.919, 5.189, 6.523], [6.584, 0.337, 9.776], [9.279, 2.254, 15.898], [6.574, 5.019, 8.431], [10.076, 2.051, 9.029], [5.82, 3.424, 6.108], [1.701, 2.769, 10.382], [6.829, 0.927, 11.25], [2.837, 4.547, 12.657], [2.563, 7.301, 11.283], [6.456, 7.503, 5.75], [3.775, 1.271, 10.411], [9.845, 4.989, 10.101], [7.07, 8.876, 7.964], [1.805, 7.602, 12.666], [6.797, 4.043, 11.387], [6.554, 4.838, 10.005], [9.624, 4.821, 11.698], [3.888, 0.848, 12.031], [9.544, 10.073, 11.065], [3.097, 2.569, 8.14], [2.08, 8.963, 5.944], [1.762, 10.338, 6.775], [2.645, 7.499, 6.426], [8.332, 1.097, 7.424], [2.472, 10.2, 8.218], [7.482, 9.965, 5.604], [10.321, 6.966, 8.474], [0.126, 0.796, 11.301], [4.007, 6.961, 5.736], [0.541, 5.826, 9.372], [2.614, 8.659, 10.422], [2.395, 1.121, 6.02], [9.438, 10.06, 9.414], [3.899, 3.988, 10.229], [0.201, 0.15, 7.104], [9.241, 6.435, 7.353], [7.943, 5.784, 8.044], [0.219, 2.202, 10.532], [3.154, 8.936, 8.952], [10.036, 8.653, 11.661], [3.186, 2.618, 9.736], [5.884, 4.93, 5.452], [5.794, 3.964, 21.147], [5.796, 7.465, 21.14], [8.322, 0.471, 21.341], [0.235, 7.545, 19.05], [8.319, 7.469, 21.338], [4.538, 0.464, 22.724], [5.542, 0.535, 19.021], [9.787, 3.967, 22.736], [3.068, 7.461, 21.331], [6.429, 5.01, 17.039], [4.365, 5.74, 19.307], [0.547, 0.477, 21.142], [9.586, 0.332, 17.444], [1.616, 5.504, 19.477], [4.539, 3.962, 22.729], [8.36, 1.997, 17.876], [2.998, 9.246, 17.8], [5.827, 2.216, 23.104], [9.702, 5.852, 19.007], [0.543, 3.965, 21.153], [9.788, 7.468, 22.725], [8.468, 5.726, 17.292], [0.107, 3.932, 19.1], [3.388, 2.21, 23.158], [1.722, 9.304, 19.512], [7.751, 6.7, 15.308], [0.579, 9.219, 23.087], [4.206, 7.309, 17.331], [1.956, 9.215, 21.62], [0.545, 7.463, 21.142], [3.072, 0.468, 21.333], [3.389, 9.212, 23.145], [6.773, 7.659, 17.392], [0.454, 0.426, 19.042], [5.604, 4.167, 18.91], [8.775, 3.891, 18.056], [8.638, 5.722, 23.157], [9.791, 0.468, 22.727], [5.798, 0.475, 21.145], [1.952, 2.215, 21.632], [8.477, 9.587, 15.619], [5.827, 9.216, 23.091], [4.445, 9.145, 19.229], [7.204, 5.717, 21.629], [2.986, 2.147, 17.704], [8.319, 3.968, 21.35], [4.494, 2.355, 19.099], [3.389, 5.717, 23.155], [5.592, 7.442, 19.063], [7.206, 9.219, 21.628], [1.102, 3.561, 17.319], [1.72, 7.533, 17.763], [8.156, 9.256, 17.818], [6.933, 2.334, 19.368], [4.536, 7.462, 22.719], [1.951, 5.712, 21.632], [8.64, 9.218, 23.156], [2.836, 5.761, 17.917], [0.578, 5.719, 23.103], [7.203, 2.218, 21.634], [3.043, 8.937, 15.688], [9.723, 5.107, 15.968], [6.946, 9.186, 19.491], [3.218, 2.149, 15.674], [6.918, 5.748, 19.492], [9.698, 2.033, 19.348], [9.629, 9.216, 19.281], [4.186, 0.44, 17.532], [8.64, 2.217, 23.163], [5.827, 5.716, 23.096], [0.579, 2.214, 23.106], [3.068, 3.964, 21.347], [2.46, 5.89, 15.858], [1.664, 3.211, 12.84], [1.162, 3.541, 14.438], [3.889, 4.081, 17.357], [8.996, 7.914, 15.383], [3.439, 4.189, 15.047], [1.722, 2.185, 19.455], [6.175, 6.502, 16.014], [3.396, 10.028, 12.724], [0.427, 0.397, 14.529], [10.535, 3.598, 15.805], [4.845, 6.385, 14.896], [9.437, 7.68, 17.17], [3.51, 7.28, 15.596], [1.719, 0.392, 17.427], [9.623, 0.486, 15.602], [10.259, 7.948, 14.251], [10.237, 6.052, 12.473], [6.976, 0.468, 17.581], [2.476, 0.295, 14.654]]}, "run_times": ["melt and quench of 2 cells with the learned potential PET-MAD, 64 runs (164 atoms): 2,008 to 5,995 s each on 4 vCPUs (AMD EPYC, Intel Xeon).", "r²SCAN relaxation, 128 runs (164 atoms): 88 to 833 s each on 16 vCPUs (AMD EPYC, Intel Xeon).", "HSE06 single point, 4 runs (164 atoms): 411 to 614 s each on 16 vCPUs (AMD EPYC)."]}